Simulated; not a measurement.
{"formula": "Li3CoCr3O8", "space_group": "R-3m", "property": "magnetic ground state among collinear orders", "method": {"name": "r²SCAN+U (U = 2.3 eV on Co and 1 eV on Cr)", "program": "dft", "known_error": "On oxides and halides with a U in our tests, it told rightly whether a magnet has a net moment or is an antiferromagnet in 158 of 184, missed measured ordered moments by 0.3 μB on average, and gave an order to 10 of 11 that really have none. Its competing phases and elements may have used any of our builds. Put on one zero, their energies agreed within 0.13 meV per atom in nine of ten, but about one magnetic run in fifty ended in another state."}, "notes": ["The moments are spins alone, and a site's is that within a sphere whose radius is about 0.4 of its atom's shortest bond.", "In our tests on oxides, the gap in r²SCAN with a U missed measured ones by 0.5 eV on average, and was about as often too wide as too narrow."], "caution": "Some of these results are doubtful; see the notes after them.", "values": {"magnetic_order": "antiferromagnetic", "kind_of_order_is_decided_in_this_method": false, "net_moment_μB_per_formula_unit": 0.0, "site_moments_μB": {"Co": [1.15, -1.15], "Cr": [2.39, -2.39]}, "list_of_orders": [{"order": "the ground state's order (spins opposed in 1/3 of the Co–Cr pairs at 2.90 Å, 2/3 at 5.02 Å and 2/3 at 5.05 Å)", "energy_meV_per_magnetic_atom": -15.1}, {"order": "spins opposed in 1/3 of the Co–Cr pairs at 2.90 Å, 1/3 at 5.02 Å and 2/3 at 5.05 Å", "energy_meV_per_magnetic_atom": -11.7}, {"order": "spins opposed in 1/3 of the Co–Cr pairs at 2.90 Å, 1/3 at 5.02 Å and 1/3 at 5.05 Å", "energy_meV_per_magnetic_atom": -11.5}, {"order": "spins opposed in 2/3 of the Co–Cr pairs at 2.90 Å, 2/3 at 5.02 Å and 1/3 at 5.05 Å", "energy_meV_per_magnetic_atom": -5.2}, {"order": "parallel spins", "energy_meV_per_magnetic_atom": 0}, {"order": "spins opposed in all of the Co–Cr pairs at 2.90 Å, all at 5.02 Å and none at 5.05 Å (0.7 μB on Co)", "energy_meV_per_magnetic_atom": 19.6}]}, "structure": {"cell": {"a": 5.766, "c": 14.352}, "sites": [["Li", "9d", 0.5, 0, 0.5], ["Co", "3a", 0, 0, 0], ["Cr", "9e", 0.5, 0, 0], ["O", "6c", 0, 0, 0.2575], ["O", "18h", 0.159, 0.841, 0.0714]], "relaxed_in": "r²SCAN+U (U = 2.3 eV on Co and 1 eV on Cr)", "starting_structure": "a calculated one from the Materials Project"}, "ground_state": {"method": "r²SCAN+U", "program": "dft", "energy_above_hull_meV_per_atom": 52}, "notes_on_the_results": {"notes": ["By their coarse meshes of k-points, the list's energies can be several meV off.", "The magnetic order is undecided, since the states that were compared may fill their orbitals differently. The values are for the one that ends lowest. Spins are opposed in 1/3 of the Co–Cr pairs at 2.88 Å and in 2/3 of the Cr–Cr pairs at 2.88 Å.", "This is the lowest state found from 15 collinear starts. The list's distances and energies, per Co or Cr atom, are from rougher runs with fewer k-points, on the structure relaxed from parallel spins. With the two compared states relaxed and with the full k-points, this state lies 21 meV per Co or Cr atom below parallel spins. The list leaves out further states, from −4.7 up.", "This order drops a symmetry axis through the Co ions, whose partly filled d level can then take a filling of its orbitals that parallel spins may have missed. So its difference from parallel spins may not be a coupling of the spins, and the order is in doubt.", "In its magnetic order, a distortion strains the crystal by up to 0.2% and shifts atoms by up to 0.02 Å, which is averaged out in the structure that is given.", "The electrons with a U may settle in several states, and this is the lowest that a search found in this cell."]}}